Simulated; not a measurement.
{"formula": "In3GaP4", "space_group": "P-43m", "property": "Seebeck coefficient against doping and temperature", "of": {"carriers": "electrons"}, "method": {"name": "Boltzmann equation at a constant relaxation time, on r²SCAN's bands with spin–orbit coupling", "program": "The DFT code and BoltzTraP2 26.3.1"}, "notes": ["BoltzTraP2 interpolated the bands from 133 k-points that symmetry leaves distinct, and misses further points near the edges by about 1 meV.", "Each mass is that of one parabolic band with as many electrons and the same conductivity or Seebeck coefficient.", "While one sign of carrier conducts, the coefficient depends on how the relaxation time changes with energy, and not on its length. The second set of values has scattering in proportion to the density of states, which in doped crystals missed measurements by more, nearly always falling short, and sometimes had the wrong sign.", "Doping only moves the Fermi level in the static crystal's bands, which is crude at 10²¹ per cm³. Phonon drag and polarons are left out, and whether the crystal can be so doped or so heated isn't calculated.", "The remaining notes are on the crystal's structure and ground state.", "The gap in r²SCAN is typically 20 to 30% too narrow, by our tests."], "caution": "Some of these results are doubtful; see the notes after them.", "structure": {"cell": {"a": 5.792}, "sites": [["In", "3c", 0, 0.5, 0.5], ["Ga", "1a", 0, 0, 0], ["P", "4e", 0.2388, 0.2388, 0.2388]], "relaxed_in": "r²SCAN", "starting_structure": "a calculated one from the Alexandria database"}, "values": {"net_doping_per_cm3": [1e+18, 1e+19, 1e+20, 1e+21], "seebeck_coefficient_microvolt_per_K": {"300 K": [-198, -76, -37, null], "600 K": [-309, -155, -75, null], "900 K": [-398, -225, -116, null]}, "seebeck_coefficient_with_scattering_by_density_of_states_microvolt_per_K": {"300 K": [-145, -9, -5, null], "600 K": [-223, -54, -6, null], "900 K": [-285, -105, -11, null]}, "conductivity_over_relaxation_time_1e18_per_ohm_m_s": {"300 K": [0.28, 2.3, 13, null], "600 K": [0.23, 2.0, 13, null], "900 K": [0.19, 1.7, 12, null]}, "undoped_seebeck_coefficient_microvolt_per_K": {"900 K": -392}, "undoped_seebeck_coefficient_with_scattering_by_density_of_states_microvolt_per_K": {"900 K": -628}, "undoped_conductivity_over_relaxation_time_1e18_per_ohm_m_s": {"900 K": 0.0039}, "undoped_carriers_of_each_sign_per_cm3": {"900 K": 1.6e+16}, "fermi_level_above_the_conduction_band_bottom_eV": {"300 K": [0.02, 0.15, 0.38, null], "600 K": [-0.04, 0.12, 0.37, null], "900 K": [-0.14, 0.06, 0.34, null]}, "conductivity_mass_in_electron_masses": {"300 K": [0.1, 0.12, 0.22, null], "600 K": [0.12, 0.14, 0.22, null], "900 K": [0.15, 0.16, 0.24, null]}, "seebeck_mass_in_electron_masses": {"300 K": [0.094, 0.12, 0.27, null], "600 K": [0.12, 0.15, 0.28, null], "900 K": [0.16, 0.18, 0.31, null]}, "highest_power_factor_over_relaxation_time_1e10_W_per_m_K2_s": {"300 K": 1.9, "600 K": 8.0, "900 K": 22}, "doping_at_that_power_factor_per_cm3": {"300 K": 4e+19, "600 K": 2e+20, "900 K": 3e+20}, "seebeck_coefficient_at_that_power_factor_microvolt_per_K": {"300 K": -55, "600 K": -61, "900 K": -97}, "with_a_coefficient_of_at_least_100_microvolt_per_K": {"highest_power_factor_over_relaxation_time_1e10_W_per_m_K2_s": {"300 K": 1.2, "600 K": 6.6, "900 K": 19}, "doping_at_that_power_factor_per_cm3": {"300 K": 3e+18, "600 K": 4e+19, "900 K": 2e+20}, "seebeck_coefficient_at_that_power_factor_microvolt_per_K": {"300 K": -119, "600 K": -100, "900 K": -100}}, "gap_of_these_bands_eV": 1.19}, "ground_state": {"method": "r²SCAN", "program": "dft", "energy_above_hull_meV_per_atom": 19, "magnetic_order": "none"}, "notes_on_the_results": {"notes": ["The bands have a gap of 1.19 eV, against a gap of 1.22 eV without spin–orbit coupling.", "Within 0.3 eV of their bottom, the conduction bands have minima at Γ (one valley) and at R (one valley, 0.18 eV higher). Valleys with a barrier of under 15 meV between them count as one.", "The undoped values hang on the gap, and the coefficient above all on the assumption that electrons and holes have the same relaxation time. At 900 K they hold only for a perfect crystal, since a real one's defects can outnumber so few carriers. At 300 and 600 K the gap is too wide for the sums to give them.", "A null Seebeck coefficient at one doping is where the Fermi level would lie over 0.5 eV beyond the gap, which wasn't calculated.", "The highest power factor is sought among the dopings of 10¹⁷ to 10²¹ per cm³ that give the coefficient the carriers' own sign, and leave the Fermi level within 0.5 eV of the gap. At 600 and 900 K it is still rising at one of those limits. At 300, 600 and 900 K its coefficient is under 100 μV/K in size, so the carriers' own conduction of heat would leave a poor thermoelectric."], "on_the_method": {"known_error": "In our only tests with gaps over 1 eV in r²SCAN, on three oxides and TiCoSb, whose gaps reach 2.2 eV, it fell short of all 14 measured coefficients, typically by a third."}}, "run_times": {"this_property": ["r²SCAN+SOC single point with band energies, 2 runs (8 atoms, 54 k-points): 16 s (bands at 8 k-points) and 22 s (bands at 19 k-points) on 4 vCPUs (AMD EPYC).", "r²SCAN+SOC single point with band energies, 2 runs (8 atoms, 54 k-points, bands at 69 k-points): 17 s each on 16 vCPUs (AMD EPYC).", "BoltzTraP2, band interpolation and Boltzmann transport (8 atoms, 22 bands, 133 irreducible k-points): 15 s on 4 vCPUs (AMD EPYC).", "BoltzTraP2, band interpolation and search for valleys (8 atoms, 22 bands, 133 irreducible k-points): 12 s on 4 vCPUs (AMD EPYC).", "Together these used 13 vCPU-minutes."]}}